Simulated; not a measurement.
{"formula": "HfZrO4", "space_group": "Cmmm", "property": "point defect", "of": {"defect": "As on Zr's site"}, "method": {"name": "DD-RSH-CAM supercell at one k-point, with the atoms relaxed from where r²SCAN left them after a search in PBEsol, and corrected for its size, with r²SCAN's changes of energy in a larger supercell of 144 atoms", "program": "VASP 6.6.1, with our DFT code for the band gap and the permittivities, and pydefect 0.10.1 for the correction", "known_error": "Seventeen donors' levels were 0.19 eV from measured ones on average, but the six deeper than 0.1 eV were 0.4 off and the worst 1.7; those tests had no larger supercell and no relaxation in the hybrid. This method failed a later check on impurities of many sorts, though it would have passed without the cases in Ge. It missed 6 of 24 measured levels, and we allowed at most a fifth. With each missed one put at a band edge, it was off by 19% of the gap on average, and a guess of mid-gap by 28%. That leaves out 82 more, which it hadn't settled or hadn't been run for. Of the 17 in hosts other than Ge it missed 3, and was off by 14%, against that guess's 25%."}, "notes": ["Charges from +1 to −1 were calculated, in a supercell of 72 atoms whose images lie 9.7 Å apart. There, at one mean-value k-point, away from Γ, VASP relaxed twelve defect structures with PBEsol, and then, with r²SCAN, the best at each charge that the defect held. A relaxation stops, often at its first step in the second functional, once it is predicted to gain under 4 meV more in the first or 8 meV in the second, and that gain is counted. One that runs out of steps may have up to 50 meV left. The size correction (after Kumagai and Oba) uses a static permittivity of 27 to 32 by axis.", "Only the nearest neighbours are listed, so longer bonds may be left out.", "The remaining notes are on the crystal's structure and ground state.", "The gap in r²SCAN is typically 20 to 30% too narrow, by our tests."], "caution": "The crystal's structure or ground state is in some doubt; see the notes after the results.", "structure": {"cell": {"a": 6.856, "b": 6.871, "c": 3.238}, "sites": [["Hf", "2a", 0, 0, 0], ["Zr", "2c", 0.5, 0, 0.5], ["O", "4g", 0.3043, 0, 0], ["O", "4j", 0, 0.1935, 0.5]], "relaxed_in": "r²SCAN", "starting_structure": "a calculated one from the Materials Project"}, "values": {"host_band_gap_eV": 6.44, "stable_charges": [1, -1], "transition_levels": [{"charges": "+1/-1", "above_valence_band_eV": 3.42, "below_conduction_band_eV": 3.02}]}, "ground_state": {"method": "r²SCAN", "program": "our DFT code", "energy_above_hull_meV_per_atom": 52, "magnetic_order": "none"}, "notes_on_the_results": {"notes": ["VASP then relaxed the perfect cell and three of the defect's structures in DD-RSH-CAM, on the same lattice. The perfect cell's atoms moved by up to 0.01 Å, which gained 0.03 eV, and the defect's structures were given the same moves beforehand. The valence-band top is the perfect cell's highest level, moved by r²SCAN's step from its k-point to the true top, and the gap of 6.4 eV is DD-RSH-CAM's by our DFT code. These values leave out spin–orbit coupling, which hardly changes the ground state's gap. DD-RSH-CAM's share of exact exchange falls from 100% at short range to 22% at long range, which is the inverse of the crystal's electronic permittivity, and is half way between at 0.3 Å. Where a band edge is made of d levels whose shell isn't full, DD-RSH-CAM's gap can be far too wide: by 1 to 3 eV in the monoxides from MnO to NiO (Liu et al., 2020, J. Phys.: Condens. Matter 32, 015502). In our tests it is 0.7 eV too wide in TiO₂, whose shell is empty, and in LiCoO₂, whose cobalt has no moment, it is 6.5 eV where HSE06 gives 4.2.", "With r²SCAN, VASP also relaxed the states that are stable or nearly so in a larger supercell, of 144 atoms whose images lie 13.7 Å apart, and corrected them likewise. That changed their energies by 0.00 eV at +1, +0.01 eV at 0 and −0.03 eV at −1. DD-RSH-CAM wasn't run in that cell, and its energies at those charges are given the same changes.", "As the Fermi level rises through the gap, the defect's charge goes from +1 to −1. (+1/−1) lies 3.42 eV above the valence-band top and 3.02 eV below the conduction-band bottom. It takes more than one electron at once (negative U), and there the charge 0 lies 0.91 eV higher.", "Counting from the valence-band top, the study from r²SCAN's energies, in HSE06's gap of 5.3 eV, has (+1/−1) at 2.69 eV. That puts (+1/−1) 2.61 eV below HSE06's conduction-band bottom.", "At a charge of +1, it has 6 O at 1.85 to 1.91 Å, where Zr had 6 O at 2.10 Å. At a charge of −1, it has 3 O at 1.82 to 1.88 Å, where Zr had 6 O at 2.10 Å (of which 3 O are now 2.54 to 2.57 Å away), and lies 0.3 Å off the site.", "The defect's own relaxation in DD-RSH-CAM gained 0.04 eV at +1, 0.01 eV at 0 and 0.32 eV at −1.", "The functionals r²SCAN, HSE06 and DD-RSH-CAM agree that this defect can turn positive (a donor level) or negative (an acceptor level), and that it is stable at a charge of +1 and −1. A level counts here however deep it is, and needn't dope the crystal. The one level that can be compared is (+1/−1): r²SCAN, HSE06 and DD-RSH-CAM put it 51%, 51% and 53% of the way up their gaps, and differ by 2% of the gap. These results aren't independent: each hybrid starts from r²SCAN's structures and spins and tries no other charge, and r²SCAN takes HSE06's band edges.", "Across a series of dopants on Zr's site in this crystal, r²SCAN, HSE06 and DD-RSH-CAM agree on the trend of the levels that all three give as values. Among 10 dopants, 11 pairs of those levels have the same charges and lie at least 5% of the gap apart in some functional, and all three put 11 of these pairs in the same order. That leaves out any level that one of them doesn't settle, on which they may agree less. On whether a dopant can turn positive, negative, both or neither anywhere in the gap, they agree for 6 of the 8 whose stable charges all three give.", "The remaining notes are on the crystal's structure and ground state.", "Another structure of this formula, one from the Materials Project in space group I4_1md, lies 15 meV per atom below the crystal."]}, "run_times": {"this_property": ["Our DFT code, r²SCAN DFPT permittivity and Born charges with their ground state (6 atoms, 128 k-points, further k-points of its own for the field's response): 17 s on 4 vCPUs (AMD EPYC).", "Our DFT code, RPA@r²SCAN dielectric matrix at one q-point with its ground state (6 atoms, 8 k-points, 685 empty bands, 150 eV screening cutoff): 9 s on 4 vCPUs (AMD EPYC).", "Our DFT code, DD-RSH-CAM single point (6 atoms, 64 k-points): 13 s on 16 vCPUs (AMD EPYC).", "Our DFT code, r²SCAN single point (6 atoms, 128 k-points): 6 s on 4 vCPUs (AMD EPYC).", "Our DFT code, HSE06 single point (6 atoms, 64 k-points): 6 s on 16 vCPUs (AMD EPYC).", "Our DFT code, r²SCAN single point with band energies (6 atoms, 216 k-points, bands at 4 k-points): 4 s on 4 vCPUs (AMD EPYC).", "Our DFT code, r²SCAN DFPT Γ-point phonons, permittivity and Born charges with their ground state (6 atoms, 128 k-points, further k-points of its own for the field's response): 28 s on 4 vCPUs (AMD EPYC).", "pydefect, finite-size charge corrections, 15 runs: 2 to 3 s each on 4 vCPUs, summing to 35 s.", "Its runs, timed or not, include those on the perfect crystal, and the semilocal search for the defect's structures."]}}